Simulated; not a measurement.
{"subject": "A step of wet etching: the Ge–H bond of GeH₂(GeH₃)–H, attacked in water by H₂O₂ with HCl, as an oxidant, with 3 further water molecules", "context": "The cluster is a free molecule that stands for one site of germanium, with no lattice to hold it. The etchant is met in the SC-2 clean. Clusters and etchants are crossed systematically, so this needn't be a workable etch, and one step's rate isn't a film's etch rate.", "cluster_smiles": "[GeH3][GeH2:1][H:2]", "etchant_smiles": "[OH:3][OH:4].Cl", "numbered_atoms": "1 is the centre, 2 leaves it, and 3 or an atom like it attacks, and parts from 4. Protons on N, O, S and halogens are free to move, so the names are of the starting forms.", "total_charge": 0, "method": {"search": "A learned potential (OrbMol-v2), with a correction for the solvent that we fitted to DFT, searched at random for the complexes, intermediates and saddles, with protons passing directly or by way of the other molecules. It kept only paths on which the named etchant breaks the named bond, though a water may bind the centre too, and which leave the cluster's other bonds whole. So an attack by another of the molecules, on another bond or on a capping group may be faster. Most of that search ran on a quicker network that we taught to copy the potential, which then refined the lowest. All structures are closed shells, so no path by way of radicals, or of the solid's own electrons and holes, was searched.", "structures_and_vibrations": "B3LYP-D4 in PySCF, in a C-PCM continuum of water with SMD's radii (but at least 2 Å for metals), then converged the lowest candidates, followed each saddle downhill to both its ends by relaxations in short steps, and gave the vibrations, by differences of its forces. Its basis is def2-SVP on H to F, and def2-TZVP on heavier atoms without the main groups' f functions, with diffuse functions on N, chalcogens and halogens. Every structure, vibration and energy here is from DFT or beyond. ", "energies": "Final energies are single points by PySCF, in the def2-TZVPD basis with density fitting, in SMD's continuum of water at 25 °C, with SMD18's radii for Br and I and at least 2 Å for each metal. Elements past Kr have def2's scalar-relativistic core potentials, and there is no other relativity, no spin–orbit coupling and no counterpoise correction. The second continuum is C-PCM, with 1.2 times the van der Waals radii (1.32 Å for H, and at least 2.4 Å for metals) and no surface tensions. The values in a vacuum are on the same structures. There most ions with two or more negative charges don't bind their last electrons, which only the basis holds in. CCSD(T) is a composite estimate of its basis limit in a vacuum, with ωB97M-V's solvation energy added: Hartree–Fock in quadruple zeta, MP2's correlation extrapolated from triple and quadruple zeta (both by PySCF), and Psi4's DLPNO-CCSD(T) less its local MP2 in triple zeta, with its normal cut-offs, but for a tight one on pairs and looser ones on triples. The bases are jun-cc-pV(n+d)Z for H, B to F and Al to Cl, cc-pwCVnZ for the d block, and aug-cc-pwCVnZ less its highest diffuse shell for the heavier p block, with core potentials from Cu on. The d block's outer cores and the heavier p block's d shells are correlated, and other cores are frozen. On 14 small reactions of ours, the local approximation was 0.014 eV (0.6% of their mean size) from canonical CCSD(T) on average, and at most 0.04 eV (3%), and bound every complex a little too weakly.", "charges_and_bond_orders": "Charges, Wiberg's bond orders (both in intrinsic atomic orbitals) and frontier levels are ωB97M-V's in SMD. Atoms are numbered by their lines in that point's own structure, and angles are in degrees.", "free_energies": "A free energy adds to each method's energy the zero-point and thermal terms of a rigid rotor and harmonic oscillator, with Grimme's free-rotor entropy for soft modes, at 1 mol/L. Each state is the lowest arrangement that was found for it, with no symmetry number or entropy of conformers, so values are for one bond. Changes of conformer and of hydrogen bonds, the moves of protons away from an intermediate's centre or within the reactants' and products' complexes, and a metal's uptake of water are all taken to be fast.", "barriers_and_rates": "The barrier is the largest rise in free energy along the path, from the separate reactants, their complex, or any intermediate that is reached before that rise's top. B3LYP-D4, with estimated thermal terms, judges which minima off the path are so reached. But where such a minimum seemed deep enough to raise the barrier, and its way in lay within about 30 kJ/mol of that top, ωB97M-V at 25 °C settles it for all methods. Every method's barrier is along the path that is lowest by ωB97M-V, which needn't be its own lowest. Rates are Eyring's, with no tunnelling or recrossing. The continuum is that of pure water at 25 °C at every temperature, which is a rough stand-in for a hot or concentrated bath, and its own entropy is counted in the energy. Bringing molecules together costs a gas's entropy here, so a barrier from the separate reactants probably grows too fast with temperature, by roughly 15 kJ/mol in 100 K, and these rates give no reliable activation energy."}, "known_errors": "These calculations missed their check against measurements, in every method. On 31 measured rates of molecules in water, ωB97M-V's barriers are 13 kJ/mol (17%) off on average, which is over a hundredfold in rate. It orders 49 of 53 clearly different pairs of molecules' rates rightly, but its differences are about as far off as the measured ones are large. Against 19 etch rates of Si, Ge and their compounds, each taken as one site's barrier, it's 27 kJ/mol (30%) off, and orders only 16 of 21 clear pairs rightly, so it doesn't predict selectivities. Its 22 activation energies are 30 kJ/mol (51%) too low on average. No molecule tested an oxidation, fluoride's attack on Si, or any bond of Si or Ge but Si–O, and nothing tested HfO₂, ZrO₂, a low-k film or any III–V compound but AlN. For bonds of Ge, ωB97M-V rightly makes SiGe slower than Si in TMAH, but with a barrier 40 kJ/mol (46%) too high. That of Ge in H₂O₂ is 57 (83%) too high, which wrongly makes it slower than Si there, though it really etches far faster. In our oxidations by peroxides, ωB97M-V is on average 14 kJ/mol (about 12% of the barrier) above CCSD(T) at 100 highest saddles whose O–O is over 1.7 Å, by up to 49, but on average level with it at 292 shorter ones. So a barrier with a long O–O is probably too high, and its choice between two mechanisms with unlike O–O lengths is unreliable. The products' complex is the lowest oxidised form that was found, which may lie further steps beyond the last saddle. In our own tests, three new searches in place of the one, with an earlier and less thorough way of following them up, moved 102 barriers by 4 kJ/mol (6%) on average, 13 of them by over 10, and by at most 26. Converging and vibrating the structures again in a triple-zeta basis on every atom moved 21 smaller cases' barriers by 1.2 kJ/mol (1.4%) on average, and by at most 4. The forces leave out the grid's response. Adding it, on a finer grid, moved 34 structures' free energies by 0.3 kJ/mol on average (0.4% of a typical barrier), and by at most 3.", "separate_reactants": {"about": "The zero of every level is the cluster alone at 1 mol/L, and the etchant together with its waters at 1 mol/L, each in the continuum. That leaves out the coming together of Cl⁻, H₃O⁺ and H₂O₂ from a dilute bath, whose free energy is +42 kJ/mol by ωB97M-V at 1 mol/L, from three waters round each.", "cluster": {"centre": "Ge2", "centre's_charge": 0.27, "centre's_neighbours": [{"atoms": "Ge2–H6", "group": "H, which leaves", "length_ang": 1.543, "bond_order": 0.97, "charge": -0.09}, {"atoms": "Ge2–Ge1", "group": "GeH₃", "length_ang": 2.433, "bond_order": 1.0, "charge": 0.27, "angle_from_the_leaving_atom": 111}, {"atoms": "Ge2–H7", "group": "H", "length_ang": 1.543, "bond_order": 0.97, "charge": -0.09, "angle_from_the_leaving_atom": 108}, {"atoms": "Ge2–H8", "group": "H", "length_ang": 1.543, "bond_order": 0.97, "charge": -0.09, "angle_from_the_leaving_atom": 108}], "highest_filled_eV": -9.832, "lowest_empty_eV": 1.434}, "etchant_with_its_waters": {"molecules": "H₂O₂ + Cl⁻ + H₃O⁺ + 2 H₂O", "highest_filled_eV": -9.955}}, "mechanism": "oxidation in one step", "lowest_path_found": [{"point": "the reactants' complex", "molecules": "Ge₂H₆ + H₂O₂ + Cl⁻ + H₃O⁺ + 2 H₂O", "free_energy_at_25_C_kJ_per_mol": {"ωB97M-V": 23.3, "PBE0-D3(BJ)": 21.7, "r²SCAN-D4": 23.5, "LC-ωPBE-D3(BJ)": 22.2, "ωB97M-V in C-PCM": 39.3}, "energy_without_thermal_terms_by_ωB97M-V_kJ_per_mol": -21.4, "centre": "Ge2", "centre's_charge": 0.26, "centre's_neighbours": [{"atoms": "Ge2–H3", "group": "H, which leaves", "length_ang": 1.54, "bond_order": 0.97, "charge": -0.09}, {"atoms": "Ge2–Ge1", "group": "GeH₃", "length_ang": 2.435, "bond_order": 1.0, "charge": 0.26, "angle_from_the_leaving_atom": 111}, {"atoms": "Ge2–H13", "group": "H", "length_ang": 1.543, "bond_order": 0.97, "charge": -0.08, "angle_from_the_leaving_atom": 108}, {"atoms": "Ge2–H14", "group": "H", "length_ang": 1.543, "bond_order": 0.97, "charge": -0.09, "angle_from_the_leaving_atom": 108}]}, {"point": "saddle 1", "what": "Between the two ends of its descents, Ge2–O5 forms, H3–O5 forms, Ge2–H3 breaks and O4–O5 breaks.", "unstable_mode_per_cm": "807i", "that_mode_mostly_changes": ["H3–O5", "Ge2–H3", "O4–O5"], "free_energy_at_25_C_kJ_per_mol": {"ωB97M-V": 129.3, "PBE0-D3(BJ)": 106.3, "r²SCAN-D4": 75.7, "LC-ωPBE-D3(BJ)": 149.3, "ωB97M-V in C-PCM": 136.5}, "energy_without_thermal_terms_by_ωB97M-V_kJ_per_mol": 90.1, "centre": "Ge2", "centre's_charge": 0.34, "centre's_neighbours": [{"atoms": "Ge2–H3", "group": "H, which leaves", "length_ang": 1.621, "bond_order": 0.7, "charge": -0.01}, {"atoms": "Ge2–Ge1", "group": "GeH₃", "length_ang": 2.434, "bond_order": 0.99, "charge": 0.29, "angle_from_the_leaving_atom": 107}, {"atoms": "Ge2–O5", "group": "OH(O)", "length_ang": 3.034, "bond_order": 0.11, "charge": -0.4, "hydrogen_bonds_accepted": 0, "angle_from_the_leaving_atom": 8}, {"atoms": "Ge2–H13", "group": "H", "length_ang": 1.541, "bond_order": 0.96, "charge": -0.07, "angle_from_the_leaving_atom": 104}, {"atoms": "Ge2–H14", "group": "H", "length_ang": 1.54, "bond_order": 0.97, "charge": -0.07, "angle_from_the_leaving_atom": 106}], "other_changing_bonds": [{"atoms": "H3–O5", "length_ang": 1.448, "bond_order": 0.23}, {"atoms": "O4–O5", "length_ang": 1.701, "bond_order": 0.69}]}, {"point": "the products' complex", "molecules": "Ge₂H₆O + H₃O⁺ + Cl⁻ + 3 H₂O", "free_energy_at_25_C_kJ_per_mol": {"ωB97M-V": -354.1, "PBE0-D3(BJ)": -356.0, "r²SCAN-D4": -353.4, "LC-ωPBE-D3(BJ)": -356.6, "ωB97M-V in C-PCM": -343.5}, "energy_without_thermal_terms_by_ωB97M-V_kJ_per_mol": -409.5, "centre": "Ge2", "centre's_charge": 0.69, "centre's_neighbours": [{"atoms": "Ge2–H3", "group": "H(O), which leaves", "length_ang": 3.879, "bond_order": 0, "charge": 0.4}, {"atoms": "Ge2–Ge1", "group": "GeH₃", "length_ang": 2.437, "bond_order": 0.97, "charge": 0.26}, {"atoms": "Ge2–O5", "group": "OH", "length_ang": 1.849, "bond_order": 0.7, "charge": -0.82, "hydrogen_bonds_accepted": 1}, {"atoms": "Ge2–H13", "group": "H", "length_ang": 1.538, "bond_order": 0.95, "charge": -0.09}, {"atoms": "Ge2–H14", "group": "H", "length_ang": 1.542, "bond_order": 0.94, "charge": -0.1}]}], "barrier": {"at_25_C_kJ_per_mol": {"ωB97M-V": 129.3, "PBE0-D3(BJ)": 106.3, "r²SCAN-D4": 75.7, "LC-ωPBE-D3(BJ)": 149.3, "ωB97M-V in C-PCM": 136.5}, "range_over_the_methods_kJ_per_mol": 73.6, "that_range_as_percent_of_ωB97M-V's_barrier": 57, "by_ωB97M-V_it_runs": "from the separate reactants to saddle 1", "its_parts_by_ωB97M-V_kJ_per_mol": {"energy_in_a_vacuum": 78.3, "the_continuum": 11.7, "zero_point_energy": -6.4, "thermal_enthalpy": 2.9, "minus_T_times_entropy": 42.7}, "the_same_rise_by_the_structures'_B3LYP-D4_kJ_per_mol": 98.2}, "rates": [{"celsius": 25, "barrier_by_ωB97M-V_kJ_per_mol": 129.3, "log10_of_the_rate_per_second_with_1_mol_per_L_of_etchant_with_its_parts_together": {"ωB97M-V": -9.9, "PBE0-D3(BJ)": -5.8, "r²SCAN-D4": -0.5, "LC-ωPBE-D3(BJ)": -13.4, "ωB97M-V in C-PCM": -11.1}}, {"celsius": 80, "barrier_by_ωB97M-V_kJ_per_mol": 137.8, "log10_of_the_rate_per_second_with_1_mol_per_L_of_etchant_with_its_parts_together": {"ωB97M-V": -7.5, "PBE0-D3(BJ)": -4.1, "r²SCAN-D4": 0.4, "LC-ωPBE-D3(BJ)": -10.5, "ωB97M-V in C-PCM": -8.6}}], "net_reaction": {"about": "That bond's reaction with the neutral reagent, between separate molecules in the continuum with no explicit water, each at 1 mol/L but for water, which is pure. The path's own products may differ from these, as by taking up water. Against eight measured equilibria, ωB97M-V's net reactions are 28 kJ/mol (109%) too favourable for the four in which HF replaces a borate's OH, and 6 (47%) off on average for the rest.", "smiles": "OO + [GeH3][GeH3] >> O + [OH][GeH2][GeH3]", "free_energy_at_25_C_kJ_per_mol": {"ωB97M-V": -353.4, "PBE0-D3(BJ)": -348.7, "r²SCAN-D4": -349.3, "LC-ωPBE-D3(BJ)": -354.0, "CCSD(T)": -363.0, "ωB97M-V in C-PCM": -345.1}, "energy_without_thermal_terms_by_ωB97M-V_kJ_per_mol": -370.2}, "starts_in_the_search": 8885, "doubts": ["Some of these results are doubtful; see the notes after them."], "series": ["Ge–H, with H or GeH₃ on the centre, in which what changes is the number of GeH₃ groups on the centre", "Ge(GeH₃)–H, with H or OH on the centre, in which what changes is the number of OH groups on the centre", "Ge(GeH₃)–H, with H or F on the centre, in which what changes is the number of F groups on the centre", "GeH₂(GeH₃)–H with each etchant"], "structures_ang": {"the separate cluster": ["Ge -0.333 -0.964 0.664", "Ge 0.333 0.964 -0.664", "H 0.904 -1.778 1.098", "H -1.261 -1.890 -0.148", "H -1.086 -0.516 1.933", "H -0.903 1.782 -1.091", "H 1.267 1.886 0.146", "H 1.079 0.516 -1.937"], "the reactants' complex": ["Ge 1.252 -0.308 2.615", "Ge 2.954 0.291 0.981", "H 2.380 0.282 -0.449", "O 0.037 -1.890 -0.776", "O -1.273 -2.282 -0.341", "Cl -2.975 0.153 0.504", "O -0.114 0.437 -2.027", "O -2.603 0.438 -2.610", "O -0.518 2.003 -0.061", "H 1.884 -0.539 4.002", "H 0.191 0.804 2.738", "H 0.532 -1.609 2.194", "H 4.126 -0.710 1.038", "H 3.508 1.701 1.272", "H 0.557 -1.855 0.051", "H -1.721 -1.427 -0.086", "H 0.014 -0.457 -1.582", "H -1.081 0.418 -2.387", "H 0.139 1.953 0.651", "H -2.917 -0.351 -3.081", "H -2.909 0.326 -1.677", "H -1.303 1.504 0.277", "H -0.158 1.115 -1.245"], "saddle 1": ["Ge -3.547 -0.837 0.508", "Ge -1.814 -1.432 2.110", "H -0.424 -1.531 1.283", "O 2.104 -0.972 -0.504", "O 0.723 -1.198 0.464", "Cl 1.570 2.902 -1.714", "O 3.214 1.188 0.327", "O 1.142 -0.033 -2.684", "O -0.188 1.250 0.291", "H -3.596 -1.892 -0.612", "H -4.913 -0.778 1.219", "H -3.234 0.542 -0.104", "H -1.974 -2.830 2.738", "H -1.570 -0.380 3.208", "H 1.707 -0.658 -1.404", "H 0.374 -0.238 0.374", "H 1.685 -0.239 -3.462", "H 2.768 1.841 -0.268", "H 2.555 -0.137 -0.099", "H 1.272 0.935 -2.522", "H 2.951 1.443 1.225", "H 0.300 1.815 -0.355", "H -1.107 1.238 -0.019"], "the products' complex": ["Ge 0.343 -0.546 2.966", "Ge 0.903 1.621 2.000", "H 1.276 -0.508 -1.222", "O 1.355 0.466 -1.522", "O 0.182 1.716 0.300", "Cl -1.989 -1.781 -1.962", "O 0.919 -1.986 -0.833", "O -2.226 0.479 0.214", "O -0.397 0.474 -3.428", "H -1.181 -0.767 2.914", "H 1.043 -1.679 2.190", "H 0.808 -0.593 4.434", "H 2.401 1.842 1.734", "H 0.302 2.814 2.769", "H 0.897 1.026 -0.752", "H -0.725 1.306 0.270", "H -2.169 -0.248 -0.451", "H -0.025 -2.033 -1.128", "H 0.731 0.530 -2.327", "H -2.301 0.023 1.068", "H 0.886 -2.063 0.135", "H -0.964 -0.260 -3.082", "H -0.069 0.163 -4.286"]}, "notes_on_the_results": {"doubts": ["The structures' own method gives a barrier 31 kJ/mol lower, so ωB97M-V's own saddle may lie elsewhere."]}, "run_times": ["search by a learned potential (OrbMol-v2) plus a model of solvation, 2 runs (15 to 23 atoms): 351 to 1,242 s each on 16 vCPUs (AMD EPYC).", "convergence of saddles, with the descents to their ends, by B3LYP-D4 in C-PCM water, in PySCF (23 atoms): 591 s on 8 vCPUs (AMD EPYC).", "relaxation of the lowest candidates by B3LYP-D4 in C-PCM water, in PySCF, 3 runs (23 atoms): 156 to 658 s each on 8 vCPUs (AMD EPYC).", "vibrations by B3LYP-D4 in C-PCM water, in PySCF, 3 runs (23 atoms): 493 to 727 s each on 16 vCPUs (AMD EPYC).", "search by a learned potential (OrbMol-v2) plus a model of solvation, 4 runs (3 to 9 atoms): 10 to 60 s each on 4 vCPUs (AMD EPYC).", "relaxation of the lowest candidates by B3LYP-D4 in C-PCM water, in PySCF, 5 runs (3 to 15 atoms): 17 to 183 s each on 4 vCPUs (AMD EPYC).", "vibrations by B3LYP-D4 in C-PCM water, in PySCF, 5 runs (3 to 15 atoms): 7 to 344 s each on 4 vCPUs (AMD EPYC).", "def2-TZVPD single points in PySCF, in four functionals in SMD water, and in ωB97M-V also in C-PCM and a vacuum, 8 runs (3 to 23 atoms): 18 to 833 s each on 4 vCPUs (AMD EPYC)."]}